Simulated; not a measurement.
{"formula": "Re2Sb4O13", "space_group": "P-1", "property": "spin–orbit splittings at the band edges", "method": {"name": "r²SCAN with spin–orbit coupling", "program": "dft", "known_error": "In our tests on 11 semiconductors with no atom heavier than tellurium, r²SCAN's split-off energies were typically 5% under the measured ones (in Carrier and Wei, arXiv:cond-mat/0403409), while its gaps are usually too narrow, and its spin splittings have had only one test against measurement (Sakano et al., arXiv:1205.3005)."}, "notes": ["The bands, and so the gap, were made self-consistent with spin–orbit coupling, with no atom moved.", "The crystal has an inversion, which with time reversal keeps every level twofold, so no band's spins are split.", "Coordinates of k are in the reciprocal axes of the conventional cell.", "The remaining notes are on the crystal's structure and ground state.", "The gap in r²SCAN+rVV10 is typically 20 to 30% too narrow, by our tests."], "values": {"r²SCAN_gap_without_the_coupling_eV": 2.96, "r²SCAN_gap_with_the_coupling_eV": 2.93, "valence_top_at": "zone-boundary point k = (0.5, 0, 0)", "conduction_bottom_at": "zone-boundary point k = (0.5, 0, 0.5)", "valence_spin_splitting_meV": 0, "valence_spin_splitting_coefficient_α_eV_Å": 0, "conduction_spin_splitting_meV": 0, "conduction_spin_splitting_coefficient_α_eV_Å": 0}, "structure": {"cell": {"a": 7.693, "b": 9.247, "c": 9.848, "alpha": 73.16, "beta": 69.16, "gamma": 66.43}, "sites": [["Re", "2i", 0.1587, 0.1706, 0.1332], ["Re", "2i", 0.3166, 0.0415, 0.7242], ["Sb", "2i", 0.2066, 0.7703, 0.4583], ["Sb", "2i", 0.2123, 0.3915, 0.3946], ["Sb", "2i", 0.3026, 0.6559, 0.0683], ["Sb", "2i", 0.3223, 0.4618, 0.766], ["O", "2i", 0.0507, 0.6825, 0.9131], ["O", "2i", 0.0748, 0.596, 0.5039], ["O", "2i", 0.1528, 0.2009, 0.3016], ["O", "2i", 0.1422, 0.1217, 0.8747], ["O", "2i", 0.1571, 0.5163, 0.2089], ["O", "2i", 0.1504, 0.9804, 0.1679], ["O", "2i", 0.204, 0.0704, 0.5904], ["O", "2i", 0.3489, 0.6446, 0.6077], ["O", "2i", 0.3738, 0.1883, 0.0047], ["O", "2i", 0.3813, 0.6418, 0.2984], ["O", "2i", 0.4214, 0.5061, 0.9097], ["O", "2i", 0.4295, 0.8395, 0.7756], ["O", "2i", 0.4882, 0.1418, 0.652]], "relaxed_in": "r²SCAN+rVV10", "starting_structure": "a measured one from the Crystallography Open Database"}, "ground_state": {"method": "r²SCAN+rVV10", "program": "dft", "energy_above_hull_meV_per_atom": 41, "magnetic_order": "none"}, "notes_on_the_results": {"notes": ["Without the coupling, neither edge is a threefold level that lies clear of the other bands, so no split-off energy is given."]}, "run_times": {"this_property": ["r²SCAN single point, 2 runs (38 atoms): 23 s (18 k-points) and 46 s (80 k-points) on 16 vCPUs (Intel Xeon).", "r²SCAN single point with band energies, 3 runs (38 atoms, 18 k-points): from 25 s (bands at 15 k-points) to 72 s (bands at 93 k-points) on 16 vCPUs (Intel Xeon), summing to 2.2 min.", "r²SCAN+SOC single point with band energies (38 atoms, 18 k-points, with a search for the band edges over many further k-points): 66 s on 16 vCPUs (Intel Xeon).", "Together these used 71 vCPU-minutes."]}}